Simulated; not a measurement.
{"formula": "YRh4P2", "space_group": "P4_2/mnm", "property": "Bader charges", "method": {"name": "r²SCAN, with Bader's analysis of the density", "program": "our DFT code", "known_error": "In our tests on over 100 crystals, our DFT code's and VASP's mean charges of an element differed by 0.01 e in the median, and by about 0.3 e at most, in perchlorates, where our DFT code's match a calculation with all the electrons."}, "notes": ["A Bader charge is not an oxidation state: in a salt it's usually smaller, and in an alloy it also counts how the atoms share the space.", "Our own script averages the atoms' charges, and gives any maximum of the density on a bond between two like atoms of a non-metal or metalloid to those atoms.", "Electrons between the atoms, as in an electride, count as an atom's unless the density has a maximum there."], "values": {"mean_charges_e": {"Y": 1.8, "Rh": -0.27, "P": -0.36}, "mean_basin_volumes_Å3": {"Y": 13.9, "Rh": 15.7, "P": 14.2}}, "structure": {"cell": {"a": 7.571, "c": 3.663}, "sites": [["Y", "2a", 0, 0, 0], ["Rh", "8i", 0.1776, 0.571, 0], ["P", "4f", 0.2676, 0.2676, 0]], "relaxed_in": "r²SCAN", "starting_structure": "a calculated one from the Alexandria database"}, "ground_state": {"method": "r²SCAN", "program": "our DFT code", "energy_above_hull_meV_per_atom": 58, "magnetic_order": "none"}, "run_times": {"this_property": ["Our DFT code, r²SCAN single point with Bader charges (14 atoms, 448 k-points): 48 s on 4 vCPUs (Intel Xeon)."]}}